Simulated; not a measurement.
{"formula": "Cs2AgI", "space_group": "Cmcm", "property": "Bader charges", "method": {"name": "r²SCAN+rVV10, with Bader's analysis of the density", "program": "our DFT code", "known_error": "In our tests on over 100 crystals, our DFT code's and VASP's mean charges of an element differed by 0.01 e in the median, and by about 0.3 e at most, in perchlorates, where our DFT code's match a calculation with all the electrons."}, "notes": ["Sites are numbered by element in the order of the structure's list, and are given only where an element's atoms differ by 0.05 e or more.", "A Bader charge is not an oxidation state: in a salt it's usually smaller, and in an alloy it also counts how the atoms share the space.", "Our own script averages the atoms' charges, and gives any maximum of the density on a bond between two like atoms of a non-metal or metalloid to those atoms.", "Electrons between the atoms, as in an electride, count as an atom's unless the density has a maximum there.", "The values leave out spin–orbit coupling.", "The remaining notes are on the crystal's structure and ground state.", "r²SCAN+rVV10 puts Cu's and Ag's filled d levels too high, so such a compound's gap is typically 0.6 to 1.1 eV too narrow, and can close."], "structure": {"cell": {"a": 5.436, "b": 28.615, "c": 5.156}, "sites": [["Cs", "4c", 0, 0.0604, 0.25], ["Cs", "4c", 0, 0.3247, 0.25], ["Ag", "4c", 0, 0.4774, 0.25], ["I", "4c", 0, 0.1913, 0.25]], "relaxed_in": "r²SCAN+rVV10", "starting_structure": "a calculated one from the Alexandria database"}, "values": {"mean_charges_e": {"Cs": 0.74, "Ag": -0.67, "I": -0.81}, "charges_of_unlike_sites_e": {"Cs1": 0.7, "Cs2": 0.79}, "mean_basin_volumes_Å3": {"Cs": 44.0, "Ag": 45.6, "I": 61.9}}, "ground_state": {"method": "r²SCAN+rVV10", "program": "our DFT code", "energy_above_hull_meV_per_atom": 91, "magnetic_order": "none"}, "notes_on_the_results": {"notes": ["The basins leave out 2% of the cell, where the density is under 0.001 electrons per bohr³."]}, "run_times": {"this_property": ["Our DFT code, r²SCAN+rVV10 single point with Bader charges (8 atoms, 270 k-points): 20 s on 16 vCPUs (Intel Xeon)."]}}